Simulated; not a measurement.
{"step": "AlH(CH3)2* → Al(CH3)2* + H*", "covered_by": "CH2CHCH2*, 3 in the cell, or 3.2 a nm²", "face": "NiAl(110)", "about": "Part of a network of reactions for the thermal atomic layer deposition of NiAl on itself. The slab was cut from the crystal at rev-vdW-DF2's lattice (a = 2.881 Å), and is 6.2 Å thick, with its lowest 50% of atoms held and Al and Ni outermost. In rev-vdW-DF2 it had the lowest surface energy of 8 endings of 5 low-index faces that aren't polar, each in its smallest cell, at chemical potentials midway between those of the film's equilibria with its two neighbouring solids. In rev-vdW-DF2's tests of this slab with Cl, CO and an adatom, a finer k-mesh than the energies' moved an energy of adsorption by up to 0.02 eV (1.2%), a wider cell (where the site was the same) by 0.01 eV (1.1%), and more held layers by 0.04 eV (2.9%), where the percentages are of those energies' mean size.", "method": "Plane-wave PAW DFT in our DFT code. rev-vdW-DF2 made the structures and vibrations, from starts that learned potentials proposed, and r²SCAN+rVV10, optB88-vdW and RPBE are single points on those structures. optB88-vdW is close kin to rev-vdW-DF2, so their agreement shows little. RPBE has no dispersion, so it binds large fragments too weakly, to the slab and to each other. A star marks what is adsorbed. Energies are electronic, with no zero-point energy unless they say so. PET-MAD ran with D3 dispersion. The slab is Al32Ni32, with its lowest 32 atoms held, in a cell of 0.94 nm² by 22.5 Å, with a dipole correction. Its k-mesh is 2×2 shifted for structures and 3×3 for energies, which are extrapolated from a Gaussian smearing of 0.2 eV. Each energy had a search for lower electronic states. rev-vdW-DF2's also tested for a magnet, and the other methods have spin only where it found one. In a bond or a structure the slab's atoms are marked (s) and the layer's (l), and z is from the slab's highest atom under the layer alone. Atoms count as bonded within 1.22 times the sum of their covalent radii plus 0.1 Å, and hollows of different stacking aren't told apart. Wavenumbers are with the slab held still, so by the reduced mass the stretch of a bond to one of its atoms is too low, by up to about half where that atom is much the lighter. The layer is held still too, so the stretch of a heavy atom's bond to one of its light atoms can be several times too low. The layer's copies are spectators, and whatever the equation names is added to them. Every structure has that same count, which stay whole on the slab but are arranged anew, and its energy is taken against the layer alone, as its own search arranged it, which needn't be the lowest way. What is added can squeeze the spectators into the rest of a small cell, which can cost more than on a wide face at this coverage. Only a metal atom that is added, bare or in a complex, may bond to spectators, and not if one of its ligands is their like. Any other bond to one counts as another species, and so as another step. Whether such a layer would form, or last at a process's temperature, isn't tested here. Each reactant and product is at its lowest found, in a cell of its own with the whole layer. But AlH(CH3)2* was sought by landing the free molecule, so a lower form may lie behind a barrier. A path may pass through such a form, and the values still count from the given one.", "the_layer_alone_in_rev-vdW-DF2": {"copies_by_their_bonds": {"C to 1 Ni (×3)": 2, "C to 1 Al; C to 1 Ni (×2)": 1}}, "search": "The learned potential PET-MAD began 18 scans and 40 guesses with the bonds half made, tried tops in 64 further arrangements of the spectators, and refined the lowest. DFT tried 3 of its lowest paths, and a lower one may exist. Moves between sites, of the spectators too, are taken to be faster than the step.", "known_errors": ["Against 15 barriers of small molecules on Ru, Rh, Ir and NiAl, derived from measurements (three are those of functionals that match molecular beams, one of them RPBE), the mean absolute error was 0.41 eV (46% of the mean size) in rev-vdW-DF2, 0.50 (55%) in r²SCAN+rVV10, 0.35 (39%) in optB88-vdW and 0.16 (18%) in RPBE. On average rev-vdW-DF2 put the 7 from the gas 0.56 eV (77%) too low, the 5 splittings on the surface 0.29 eV (31%) too low and the 3 recombinations 0.28 eV (22%) too high. In rev-vdW-DF2, 29 differences between them of over 0.2 eV (0.87 on average) were 58% off, and 86% had the right sign. So rev-vdW-DF2 missed our pass mark (0.2 eV and 25%, with differences under 50% off and 85% right in sign). RPBE met it. Trends between faces are barely tested. No measured case had a halogen, a precursor or a large ligand, or was on Mo or a silicide.", "In all 26 whole reactions that were checked against tabulated enthalpies (of metal halides, carbonyls and RuO₄), all four methods put the way from the gaseous precursor to the film too far uphill, by a mean 1.6 to 1.9 eV a molecule (47% to 57% of the mean size). Their spread doesn't show this error, and how it's shared among the steps is unknown.", "That check is of clean faces. Among spectators only two values were checked, water's binding among O on Ru and CO's barrier to burning among O on Rh (with 0.44 of a layer, against the measured 0.5), and the mean absolute error was 0.18 eV (20% of the mean size) in rev-vdW-DF2, 0.33 (37%) in r²SCAN+rVV10, 0.18 (21%) in optB88-vdW and 0.27 (30%) in RPBE. These are too few for a pass.", "A lower arrangement may exist. A fragment that is no step's reactant has seldom had such a start.", "Of 161 random states and tops on covered faces, a search twice as long from another seed found one lower by over 0.1 eV for 29 (18%), by 1.12 eV at most, and only a higher one for 25. It found one for 1 of the 2 that had none.", "In 14 random cases with no spin in the narrower cells, VASP's r²SCAN+rVV10 gave the saddles' heights over their two ends within 0.008 eV of this program's on average (1.0% of their mean size), and 0.04 eV at worst."], "outcome": "The top is a saddle that was converged on DFT's forces, with a negative curvature along its mode. DFT relaxations from its two sides gave the structures before and after it. Those could stop at 0.05 eV/Å, so either may be a shelf and no true minimum.", "top_above_the_reactants_eV": {"covered": {"rev-vdW-DF2": 0.28, "r²SCAN+rVV10": 0.24, "optB88-vdW": 0.33, "RPBE": 0.26, "range": "0.09 eV, 32% of their mean size (0.09 eV without RPBE)"}, "clean": {"rev-vdW-DF2": 0.06, "r²SCAN+rVV10": 0.05, "optB88-vdW": 0.08, "RPBE": 0.06}}, "top_above_the_free_molecule_eV": {"covered": {"rev-vdW-DF2": -1.46, "r²SCAN+rVV10": -1.84, "optB88-vdW": -1.42, "RPBE": -0.19, "range": "1.65 eV, 134% of their mean size (0.42 eV without RPBE)", "signs": "agree"}, "clean": {"rev-vdW-DF2": -1.72, "r²SCAN+rVV10": -2.04, "optB88-vdW": -1.64, "RPBE": -1.01}}, "top_above_the_products_eV": {"covered": {"rev-vdW-DF2": 0.32, "r²SCAN+rVV10": 0.29, "optB88-vdW": 0.3, "RPBE": 0.44, "range": "0.15 eV, 44% of their mean size (0.03 eV without RPBE)"}, "clean": {"rev-vdW-DF2": 0.17, "r²SCAN+rVV10": 0.19, "optB88-vdW": 0.15, "RPBE": 0.17}}, "reaction_energy_eV": {"covered": {"rev-vdW-DF2": -0.04, "r²SCAN+rVV10": -0.05, "optB88-vdW": 0.03, "RPBE": -0.18, "range": "0.21 eV, of values near zero (0.08 eV without RPBE)", "signs": "too near zero to tell"}, "clean": {"rev-vdW-DF2": -0.1, "r²SCAN+rVV10": -0.14, "optB88-vdW": -0.07, "RPBE": -0.11}}, "rise_of_the_top_from_the_clean_face_eV": {"rev-vdW-DF2": 0.26, "r²SCAN+rVV10": 0.2, "optB88-vdW": 0.22, "RPBE": 0.82, "range": "0.62 eV, 165% of their mean size (0.06 eV without RPBE)", "signs": "agree"}, "entrance": "PET-MAD pressed the molecule through the layer onto the slab and lifted it off in several ways, and DFT relaxed only the highest point of the lowest one or two, with the height of its centre held and springs that keep its bonds from stretching far, which can raise it. A point whose layer then moved by over 0.8 Å is passed over, so the easiest way in may be lower. It lay 2.8 Å from the slab, and at -0.33 eV against the free molecule in rev-vdW-DF2. So no clear barrier over the gas was seen, but the potential may hide one further in.", "rates": {"about": "By transition-state theory, at kT/h over the highest in free energy of the top and the two sides, with no tunnelling, diffusion or count of equivalent paths. Where two fragments meet, a constant is per site, and is to be multiplied by both coverages. The adsorbate's atoms vibrate harmonically on a rigid slab, with imaginary modes and those under 50 cm⁻¹ raised to that, which understates the entropy of what is loosely bound. They leave out the layer's own vibrations and the entropy of its arrangements.", "°C": [200, 300, 400], "forward": {"rev-vdW-DF2_zero_point_change_to_the_top_eV": -0.05, "rev-vdW-DF2_prefactor_over_the_top_at_300_°C_per_s": "1.5e+13", "log10_rate_constant_per_s": {"rev-vdW-DF2": [10.7, 11.2, 11.5], "r²SCAN+rVV10": [11.0, 11.5, 11.8], "optB88-vdW": [10.1, 10.7, 11.1], "RPBE": [10.9, 11.3, 11.6], "range": [0.9, 0.8, 0.7], "range_without_RPBE": [0.9, 0.8, 0.7]}}, "backward": {"rev-vdW-DF2_zero_point_change_to_the_top_eV": -0.01, "rev-vdW-DF2_prefactor_over_the_top_at_300_°C_per_s": "4.2e+12", "log10_rate_constant_per_s": {"rev-vdW-DF2": [9.4, 10.0, 10.4], "r²SCAN+rVV10": [9.6, 10.2, 10.6], "optB88-vdW": [9.5, 10.1, 10.5], "RPBE": [8.1, 8.9, 9.5], "range": [1.5, 1.3, 1.1], "range_without_RPBE": [0.2, 0.2, 0.2]}}, "from_the_gas": {"about": "Of an ideal gas that is trapped at every collision, and then either leaves or takes this step, on 15 sites a nm². It assumes a free way to where the path begins, which may be a ready hole in the layer, so the real chance may be orders of magnitude lower.", "collisions_per_site_and_s_at_10_Pa": [11000.0, 9600.0, 8900.0], "log10_chance_per_collision_if_the_way_in_is_free": {"rev-vdW-DF2": [0.0, 0.0, 0.0], "r²SCAN+rVV10": [0.0, 0.0, 0.0], "optB88-vdW": [0.0, 0.0, 0.0], "RPBE": [-4.2, -4.4, -4.5], "range": [4.2, 4.4, 4.5], "range_without_RPBE": [0.0, 0.0, 0.0]}}}, "in_rev-vdW-DF2": {"apart": {"AlH(CH3)2*": "Al to 2 Al and 2 Ni; H to 1 Ni", "Al(CH3)2*": "Al to 2 Al and 2 Ni", "H*": "H to 1 Al and 2 Ni"}, "along_the_path": {"before": {"eV_against_the_top_on_the_structures_mesh": -0.27, "parting_Al1–H10_Å": 1.87, "bonded": "Al to 2 Al and 2 Ni; H to 1 Ni"}, "top": {"eV_against_the_top_on_the_structures_mesh": 0.0, "parting_Al1–H10_Å": 3.21, "bonded": "Al to 2 Al and 2 Ni; H to 1 Al and 1 Ni"}, "after": {"eV_against_the_top_on_the_structures_mesh": -0.02, "parting_Al1–H10_Å": 3.5, "bonded": "Al to 2 Al and 2 Ni; H to 1 Al and 2 Ni"}}, "at_the_top": {"bonds_to_the_slab_Å": {"Al1–Ni(s)": [2.4, 2.72], "Al1–Al(s)": [2.95, 3.06], "H10–Ni(s)": [1.59], "H10–Al(s)": [1.88]}, "own_bonds_Å": {"Al1–C2": 2.01, "Al1–C6": 2.02}, "bader_charge_e": -0.05, "bader_charges_e": {"Al1": 1.91, "C2": -0.68, "C6": -0.69}, "work_function_eV": {"the_layer_alone": 3.77, "with_it": 3.92}, "wavenumbers_cm-1": "191i 81 94 124 153 172 204 228 255 302 538 549 563 608 613 710 853 1150 1161 1393 1404 1405 1421 1483 2895 2908 2958 2972 2988 2996", "to_the_nearest_spectators_Å": ["H3–H(l) 1.99", "C6–H(l) 2.34", "Al1–C(l) 3.52"], "structure_Å": "Al1 0.00 0.00 1.93; C2 0.99 -1.12 3.27; H3 1.60 -1.95 2.90; H4 0.21 -1.56 3.92; H5 1.62 -0.50 3.93; C6 -1.41 0.82 3.11; H7 -2.24 1.38 2.66; H8 -1.86 -0.04 3.66; H9 -0.95 1.45 3.89; H10 1.47 2.62 0.80; Al(s) -1.38 1.52 -0.19; Al(s) 2.02 -0.91 -0.17; Ni(s) 1.05 1.41 -0.15; Ni(s) -0.45 -0.79 -0.29; Al(s) 0.39 3.85 -0.12; H(l) 3.19 -0.91 2.29; H(l) -0.91 2.93 2.26; C(l) -2.04 -2.87 2.06"}}, "run_times": ["a search for a fragment's layers with the learned potential PET-MAD (144 atoms): 3,710 s on 16 vCPUs (Intel Xeon).", "anneals by molecular dynamics, and relaxations with a learned potential, and not DFT (88 atoms): 107 s on one shared H100.", "relaxations with a learned potential, and not DFT (88 atoms): 1 s on one shared H100.", "rev-vdW-DF2 relaxation of a slab in our DFT code, 5 runs (88 atoms): 68 to 247 s each on 16 vCPUs (AMD EPYC, Intel Xeon).", "rev-vdW-DF2 single point on a slab in our DFT code, with a search for lower electronic states, 4 runs (88 to 98 atoms): 17 to 225 s each on 16 vCPUs (AMD EPYC).", "a search for a fragment's poses with the learned potential PET-MAD (74 atoms): 594 s on 16 vCPUs (AMD EPYC).", "a search for a step's saddles with the learned potential PET-MAD, 2 runs (74 to 98 atoms): 995 to 1,535 s each on 16 vCPUs (AMD EPYC, Intel Xeon).", "a search for a fragment's poses among spectators with the learned potential PET-MAD (98 atoms): 666 s on 16 vCPUs (AMD EPYC).", "rev-vdW-DF2 search for a saddle and its ends in our DFT code, with the learned potential PET-MAD choosing the steps (98 atoms): 614 s on 16 vCPUs (AMD EPYC).", "r²SCAN+rVV10 single point on a slab in our DFT code, with a search for lower electronic states, 2 runs (88 to 98 atoms): 126 to 168 s each on 16 vCPUs (AMD EPYC, Intel Xeon).", "optB88-vdW single point on a slab in our DFT code, with a search for lower electronic states, 2 runs (88 to 98 atoms): 24 to 30 s each on 16 vCPUs (AMD EPYC).", "RPBE single point on a slab in our DFT code, with a search for lower electronic states, 2 runs (88 to 98 atoms): 37 to 68 s each on 16 vCPUs (AMD EPYC, Intel Xeon).", "rev-vdW-DF2 force constants of an adsorbate by finite differences in our DFT code, 2 runs (98 atoms): 396 to 510 s each on 16 vCPUs (AMD EPYC, Intel Xeon)."]}